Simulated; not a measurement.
{"formula": "InSnF5", "space_group": "Immm", "property": "Mössbauer parameters", "of": {"nucleus": "119Sn"}, "method": {"name": "r²SCAN", "program": "dft", "known_error": "In our tests its isomer shifts missed 27 measured ones by 0.12 mm/s on average, and its splittings were typically a quarter off, and too large for tin(II)."}, "notes": ["The parameters are for atoms at rest. Velocities are for the γ ray of 23.87 keV. The splitting has the sign of eQVzz, for the excited level's tabulated quadrupole moment Q of −132 mb (Stone, IAEA, INDC(NDS)-0833, 2021).", "The isomer shift is against CaSnO₃ or SnO₂, from the density at the nucleus by a straight line that is fitted to the measured shifts of 27 sites. How well it ranks similar crystals hasn't been tested.", "Spin–orbit coupling is left out, which can move the gradients at and beside In and Sn. In our tests it moved some heavy elements' by next to nothing, and Bi's in Bi₂Se₃ by over half.", "Where the asymmetry is near 1, the signs and Vzz's axis say little.", "The remaining notes are on the crystal's structure and ground state.", "The gap of a halide in r²SCAN is typically 25 to 35% too narrow, by our tests."], "values": {"sites": {"Sn": {"isomer_shift_mm_per_s": 4.53, "quadrupole_splitting_mm_per_s": 0.85, "Vzz_1e21_V_per_m2": 8.97, "asymmetry": 0.97}}}, "structure": {"cell": {"a": 4.169, "b": 6.954, "c": 8.656}, "sites": [["In", "2a", 0, 0, 0], ["Sn", "2c", 0.5, 0.5, 0], ["F", "2b", 0, 0.5, 0.5], ["F", "4g", 0, 0.3009, 0], ["F", "4i", 0, 0, 0.2371]], "relaxed_in": "r²SCAN", "starting_structure": "a calculated one from the Alexandria database"}, "ground_state": {"method": "r²SCAN", "program": "dft", "energy_above_hull_meV_per_atom": 81, "magnetic_order": "none"}, "notes_on_the_results": {"notes": ["At Sn the asymmetry is so near 1 that the quadrupole splitting and Vzz have no sign.", "By Löwdin's projections, Sn's valence shell holds 1.89 s and 0.81 p electrons, of which the p orbital along the axis of Vzz holds 0.22 electrons, and the two across it 0.29 each on average. These counts move charge from anions to cations, so they compare only between sites with like neighbours, and to about 0.03 electron. In our tests an imbalance of under 0.2 electron followed the gradient poorly. In a few test crystals an s electron was worth about +3.6 mm/s of shift, and a p electron −0.4."]}, "run_times": {"this_property": ["r²SCAN single point with electric field gradients (7 atoms, 288 k-points): 6 s on 4 vCPUs (AMD EPYC).", "r²SCAN single point (7 atoms, 288 k-points): 8 s on 4 vCPUs (AMD EPYC).", "Together these used 56 vCPU-seconds."]}}